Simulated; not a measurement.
{"formula": "Sr3LaCo2O8", "space_group": "Cm", "property": "piezoelectric response", "method": {"name": "r²SCAN+U (U = 2.3 eV on Co), from the Berry phases and stresses of strained cells, the Born charges and the vibrations at Γ, at 0 K", "program": "dft", "known_error": "In our tests of r²SCAN on three crystals like wurtzite, d₃₃ was 2 to 20% from the measured one, and a soft crystal's coefficients, or those whose electrons' and atoms' parts largely cancel, can be much further off; none of those tests was on a magnet."}, "notes": ["The remaining notes are on the crystal's structure and ground state.", "The crystal's structure is within 0.1 Å of space group Amm2.", "In our tests on oxides, the gap in r²SCAN with a U missed measured ones by 0.5 eV on average, and was about as often too wide as too narrow.", "r²SCAN+U can choose the wrong magnetic order, or give one to a crystal that really has none.", "With a U, an order of the d orbitals can distort a crystal far more than it really does."], "structure": {"cell": {"a": 12.52, "b": 5.41, "c": 5.368, "beta": 90.03}, "sites": [["Sr", "2a", 0, 0, 0], ["Sr", "2a", 0.2135, 0, 0.4996], ["Sr", "2a", 0.4974, 0, 0.4985], ["La", "2a", 0.7159, 0, 0.9978], ["Co", "2a", 0.3586, 0, 0.9995], ["Co", "2a", 0.8585, 0, 0.4996], ["O", "2a", 0.0116, 0, 0.4974], ["O", "2a", 0.1946, 0, 0.9984], ["O", "2a", 0.5277, 0, 0], ["O", "2a", 0.6997, 0, 0.5016], ["O", "4b", 0.3541, 0.256, 0.2484], ["O", "4b", 0.3556, 0.2558, 0.7499]], "relaxed_in": "r²SCAN+U (U = 2.3 eV on Co)", "starting_structure": "a calculated one from the Materials Project"}, "values": {"largest_longitudinal_e_C_per_m2": null, "largest_longitudinal_d_pC_per_N": null, "largest_shear_d_pC_per_N": null, "size_of_hydrostatic_d_pC_per_N": null, "largest_longitudinal_g_mV_m_per_N": null, "largest_thickness_coupling_k2_percent": null, "largest_shear_thickness_coupling_k2_percent": null, "largest_clamped_film_e31f_C_per_m2": null, "largest_harvesting_figure_GPa": null, "e_C_per_m2": null, "d_pC_per_N": null}, "ground_state": {"method": "r²SCAN+U", "program": "dft", "energy_above_hull_meV_per_atom": 0, "magnetic_order": "antiferromagnetic", "kind_of_order_is_decided_in_this_method": false}, "notes_on_the_results": {"notes": ["No reliable coefficients were found. A vibration at Γ is imaginary, at 741i cm⁻¹, so in r²SCAN+U the crystal would distort, unless zero-point motion or heat holds it. The response to a strain is given only at a minimum. That vibration's kinetic energy is 100% O. Moving the atoms along the vibration at 741i cm⁻¹ would lower the space group to P1.", "The remaining notes are on the crystal's structure and ground state.", "The crystal's relaxation began in space group Amm2 with 14 atoms in the primitive cell, and didn't keep that symmetry."]}, "run_times": {"this_property": ["r²SCAN+U finite-difference Γ-point phonons with their ground state (28 atoms, 64 k-points, spin-polarised): 2.0 h on 16 vCPUs (Intel Xeon).", "r²SCAN+U single point with Berry-phase polarisation, 53 runs (28 atoms, 147 k-points, spin-polarised): 43 s to 6.2 min each on 16 vCPUs, summing to 2.3 h.", "HSE06 single point (28 atoms, 24 k-points, spin-polarised): 59 min on 16 vCPUs (Intel Xeon).", "PBEsol+U single point, 6 runs (28 atoms, 32 k-points, spin-polarised): 47 to 77 s each on 4 vCPUs (AMD EPYC), summing to 6.3 min.", "PBEsol+U single point (28 atoms, 100 k-points, spin-polarised): 28 s on 16 vCPUs (AMD EPYC).", "PBEsol+U search for the lowest filling of the orbitals (28 atoms, 8 k-points, spin-polarised, light settings): 6.5 min on 4 vCPUs (AMD EPYC).", "PBEsol+U single point with band energies, 3 runs (28 atoms, 100 k-points, spin-polarised): from 35 s (bands at 10 k-points) to 59 s (bands at 125 k-points) on 16 vCPUs, summing to 2.2 min.", "PBEsol+U DFPT permittivity and Born charges with their ground state (28 atoms, 100 k-points, 864-point k-mesh for the field's response in a reduced basis, spin-polarised): 22 min on 32 vCPUs (Intel Xeon).", "Together these used 97 vCPU-hours."]}}